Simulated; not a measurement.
{"formula": "CdZnTe2", "space_group": "Cm", "property": "Raman spectrum", "method": {"name": "harmonic modes at Γ, from force constants by displacements in r²SCAN+rVV10, and Born charges and Raman tensors by perturbation theory in r²SCAN, with Placzek's formula for a powder's areas at 532 nm and 300 K, off resonance", "program": "The DFT code, with our own scripts for the modes, their symmetries and their areas", "known_error": "In our tests on 40 insulators, half of 110 measured Raman lines were met within 1.4%, and nine in ten within 7%; the line of largest area was the one that is measured strongest in 8 of 10 crystals (whose spectra we took from memory), and no efficiency was set against a measured one."}, "notes": ["Strongest means of largest area. Widths aren't calculated, and a narrow line may stand taller.", "Only a few kinds of bond are examined in naming a mode's motion, so it may also stretch others.", "Stability away from Γ wasn't calculated.", "The values leave out spin–orbit coupling.", "The remaining notes are on the crystal's structure and ground state.", "The gap in r²SCAN+rVV10 is typically 20 to 30% too narrow, by our tests.", "With spin–orbit coupling a gap in r²SCAN+rVV10 is usually too narrow, so it needn't be nearer the real one than the gap without."], "caution": "Some of these results are doubtful; see the notes after them.", "structure": {"cell": {"a": 16.469, "b": 4.433, "c": 7.714, "beta": 117.39}, "sites": [["Cd", "2a", 0, 0, 0], ["Cd", "2a", 0.2414, 0, 0.9093], ["Zn", "2a", 0.4921, 0, 0.4873], ["Zn", "2a", 0.7496, 0, 0.4172], ["Te", "2a", 0.0501, 0, 0.6985], ["Te", "2a", 0.3097, 0, 0.3185], ["Te", "2a", 0.5676, 0, 0.248], ["Te", "2a", 0.8088, 0, 0.7966]], "relaxed_in": "r²SCAN+rVV10", "starting_structure": "a calculated one from the Alexandria database"}, "values": {"lines_allowed_by_symmetry": 21, "strongest_line_cm-1": 126, "strongest_line_percent_of_area": 52, "strongest_line_efficiency_1e-9_per_cm_per_sr": 190, "total_efficiency_1e-9_per_cm_per_sr": 360, "lines": [{"frequency_cm-1": 27, "symmetry": "A″", "area_percent_of_strongest": null, "kinetic_energy_and_motion": "Cd 51%, Te 47%"}, {"frequency_cm-1": 32, "symmetry": "A′", "area_percent_of_strongest": null, "kinetic_energy_and_motion": "Te 51%, Cd 38%"}, {"frequency_cm-1": 41, "symmetry": "A″", "area_percent_of_strongest": null, "kinetic_energy_and_motion": "Te 50%, Cd 28%, Zn 22%"}, {"frequency_cm-1": 42, "symmetry": "A′", "area_percent_of_strongest": null, "kinetic_energy_and_motion": "Te 47%, Cd 32%, Zn 21%"}, {"frequency_cm-1": 43, "symmetry": "A′", "area_percent_of_strongest": null, "kinetic_energy_and_motion": "Te 49%, Cd 27%, Zn 24%"}, {"frequency_cm-1": 46, "symmetry": "A″", "area_percent_of_strongest": null, "kinetic_energy_and_motion": "Te 57%, Zn 39%"}, {"frequency_cm-1": 120, "symmetry": "A′", "area_percent_of_strongest": 4, "kinetic_energy_and_motion": "Te 55%, Cd 35%"}, {"frequency_cm-1": 126, "symmetry": "A′", "area_percent_of_strongest": 100, "kinetic_energy_and_motion": "Te 62%, Cd 27%"}, {"frequency_cm-1": 128, "symmetry": "A′", "area_percent_of_strongest": 6, "kinetic_energy_and_motion": "Te 73%"}, {"frequency_cm-1": 145, "symmetry": "A′", "area_percent_of_strongest": 8, "kinetic_energy_and_motion": "Te 58%, Cd 42%; stretches Cd–Te"}, {"frequency_cm-1": 147, "symmetry": "A″", "area_percent_of_strongest": 6, "kinetic_energy_and_motion": "Te 55%, Cd 44%; stretches Cd–Te"}, {"frequency_cm-1": 150, "symmetry": "A′", "area_percent_of_strongest": 6, "kinetic_energy_and_motion": "Te 57%, Cd 41%; stretches Cd–Te"}, {"frequency_cm-1": 152, "symmetry": "A″", "area_percent_of_strongest": 7, "kinetic_energy_and_motion": "Te 53%, Cd 47%; stretches Cd–Te"}, {"frequency_cm-1": 153, "symmetry": "A′", "area_percent_of_strongest": 5, "kinetic_energy_and_motion": "Te 52%, Cd 46%; stretches Cd–Te"}, {"frequency_cm-1": 157, "symmetry": "A′", "area_percent_of_strongest": 6, "kinetic_energy_and_motion": "Te 52%, Cd 42%; stretches Cd–Te"}, {"frequency_cm-1": 159, "symmetry": "A″", "area_percent_of_strongest": 8, "kinetic_energy_and_motion": "Zn 58%, Te 41%; stretches Zn–Te"}, {"frequency_cm-1": 166, "symmetry": "A′", "area_percent_of_strongest": 7, "kinetic_energy_and_motion": "Zn 59%, Te 37%; stretches Zn–Te"}, {"frequency_cm-1": 169, "symmetry": "A′", "area_percent_of_strongest": 4, "kinetic_energy_and_motion": "Zn 66%, Te 33%; stretches Zn–Te"}, {"frequency_cm-1": 170, "symmetry": "A′", "area_percent_of_strongest": 9, "kinetic_energy_and_motion": "Zn 70%, Te 28%; stretches Zn–Te"}, {"frequency_cm-1": 170, "symmetry": "A″", "area_percent_of_strongest": 8, "kinetic_energy_and_motion": "Zn 62%, Te 38%; stretches Zn–Te"}, {"frequency_cm-1": 178, "symmetry": "A′", "area_percent_of_strongest": 8, "kinetic_energy_and_motion": "Zn 72%, Te 28%; stretches Zn–Te"}], "optical_modes_by_where_symmetry_allows_them": {"Raman and infrared": "14A′ + 7A″"}, "mean_electronic_permittivity": 7.52}, "ground_state": {"method": "r²SCAN+rVV10", "program": "dft", "energy_above_hull_meV_per_atom": 19, "magnetic_order": "none"}, "notes_on_the_results": {"notes": ["Its lines under 50 cm⁻¹ aren't counted among the strongest, in the shares or in the efficiencies. They lie close to the laser's own line, and their areas go nearly as the inverse square of an unsure frequency. As calculated, and in percent of the strongest line above 50 cm⁻¹, those areas are 41 at 27, 10 at 32, 10 at 41, 91 at 42, 60 at 43 and 62 at 46 cm⁻¹.", "In the vibration at 126 cm⁻¹, with the largest move of an atom taken as 0.1 Å, the first-order changes of length include +0.01 to +0.07 Å for Zn–Te (2.63 to 2.68 Å long, and changing most at 2.66) and −0.09 to +0.05 Å for Cd–Te (2.79 to 2.82 Å long, and changing most at 2.80).", "For the three strongest lines above 50 cm⁻¹, the sites with at least 15% of the kinetic energy are: Te4 (25%), Cd2 (22%) and Te1 (17%) in the A′ line at 126 cm⁻¹; Zn2 (61%) and Te3 (17%) in the A′ line at 170 cm⁻¹; Zn2 (57%) and Te2 (38%) in the A″ line at 159 cm⁻¹. An element's sites are numbered in the structure's order.", "With a least direct gap of only 1.41 eV in r²SCAN+rVV10, the Raman strengths are rough, and in our test a gap of 1.2 eV gave ZnO the wrong strongest line. They grow fast as a gap narrows, so any error in the gap shows in them, and a laser of 2.33 eV that is near the real gap, or above it, gives other strengths, by resonance.", "Polar modes are given at their transverse frequencies, with only the Raman area that is scattered within about 15 cm⁻¹ of those. Their longitudinal and oblique waves scatter at other frequencies, up to 193 cm⁻¹, and are left out of the lines, the total and the shares.", "The remaining notes are on the crystal's structure and ground state.", "Another structure of this formula, one from the Materials Project in space group I-42d, lies 15 meV per atom below the crystal."]}, "run_times": {"this_property": ["r²SCAN+rVV10 finite-difference Γ-point phonons with their ground state (8 atoms, 96 k-points): 2.4 min on 16 vCPUs (AMD EPYC).", "r²SCAN DFPT permittivity and Born charges with their ground state (8 atoms, 96 k-points, 450-point k-mesh for the density and further k-points of its own for the field's response): 2.1 min on 16 vCPUs (AMD EPYC).", "r²SCAN DFPT Raman tensors and χ⁽²⁾ with their ground state (8 atoms, 75 k-points, 1,008-point k-mesh for the density and further k-points of its own for the field's response): 15 min on 16 vCPUs (AMD EPYC).", "Together these used 5.3 vCPU-hours."]}}